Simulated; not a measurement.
{"subject": "Diffusion of one Zn adatom on Hf(0001)", "series": ["Adatoms on Hf(0001), in which the adatom changes", "Zn adatoms on metals' close-packed faces, in which the substrate's metal changes"], "substrate": "The cell has Hf₆₄ and one adatom, in 12.64 × 12.64 Å at 60°, and is 22.8 Å high. It was cut from the hcp crystal (a = 3.160 Å in PBEsol, and r²SCAN+rVV10's c/a of 1.577), with close-packed rows along x, and its lowest 32 atoms are held. The clean slab was relaxed in each semilocal method, also from one random shake, which found nothing lower by over 0.02 eV. No other reconstruction was tried, whatever the real face does.", "method": {"PBEsol": "Plane-wave PAW in the DFT code, with a cutoff of 420 eV (the middle of a smooth one), 3 × 3 k-points centred on Γ, Gaussian smearing of 0.15 eV extrapolated to zero, and a dipole correction. Sites and saddles were run without spin, unless a test of each found a lower magnetic state. Each site and saddle is converged to 0.03 eV/Å on DFT's own forces, and each saddle's DFT curvature along its path is negative or nearly zero, unless a doubt says otherwise. Forces had an SCF tolerance of 1e-6 eV an atom, which is looser than the default. Each energy had the default, and the program's search for lower electronic states. In a magnetic slab that search keeps the order of the slab's moments.", "r²SCAN+rVV10": "Converged in the same way at its own lattice constant (+0.8%), with a cutoff of 450 eV. Its points began at PBEsol's, and it had no search of its own for other sites or paths.", "RPBE": "Converged in the same way at its own lattice constant (+2.3%), with a cutoff of 420 eV. Its points began at PBEsol's, and it had no search of its own for other sites or paths.", "search": "The learned potential PET-MAD-S v1.6.0, corrected to this case's 12 PBEsol points, proposed the structures. From 6 unlike places it found 2 sites and traced 2 paths between sites, and 4 exchanges with one surface atom, of which DFT followed the lowest if it came within about 0.6 eV of the hops. Every energy here is DFT's, but which sites a saddle joins, and the stability of each point in other directions, rest on that corrected potential. An exchange that DFT didn't follow can still end far below the adatom's lowest site.", "left_out": "The energies have no zero-point or thermal part, and no spin–orbit coupling. The cell is neutral, and the surface has no defects but those named."}, "known_errors": ["Against 87 measured barriers on flat faces, mostly of metals, r²SCAN+rVV10's median error is 26% (0.08 eV), more often too high than too low, which misses our mark of 20%. Between cases that share an adatom or a substrate and differ by over 0.1 eV, it has the right order in 169 of 186 pairs, with a mean error of 47% of the mean difference. The measurements have errors too, and those of different laboratories sometimes differ severalfold. On the 67 that all three have, the median errors are 25% in r²SCAN+rVV10, 26% in PBEsol and 19% in RPBE.", "Against 26 measured adsorption energies of metal atoms, nearly all on metals, r²SCAN+rVV10's median error is 26% (0.53 eV; always guessing the measured median gives 15%), and it binds too strongly in 21. That misses our mark of 10%.", "A harder search from other starts, begun on another potential, was made for 24 random cases of this sort. It changed none of 31 barriers by over 0.03 eV, and 2 more had a value in only one of the searches. Rearranged structures are only met by chance, and it met one over 0.1 eV below the usual search's lowest in 1 of those cases. In one its lowest site was 1.6 eV (20%) higher.", "In 15 random cases on flat metals, two more layers with a finer k-mesh and more vacuum changed barriers by a mean of 0.01 eV (2% of their mean size) and at most 0.03 eV, and adsorption energies by a mean of 0.04 eV (1% or less of their mean size) and at most 0.14 eV. In 1 case the larger cell gave no barrier. In one more the two cells' lowest sites were unlike structures, 2.8 eV apart.", "In 11 random cases on flat metals, a wider cell changed barriers by a mean of 0.01 eV (3% of their mean size) and at most 0.07 eV, and adsorption energies by a mean of 0.04 eV (1% of their mean size) and at most 0.11 eV. In one more the two cells' lowest sites were unlike structures, 1.1 eV apart."], "meanings": "An adsorption energy is from the clean slab and the free atom, and is negative where the atom binds. A barrier for hopping is the highest saddle on the lowest route that was found from the adatom's lowest site to a copy of it, less that site's energy. A structure counts as rearranged, and not as a site, if an atom of the slab has left its place, or if the adatom lies over 2 Å below where it would touch the slab from above (by covalent radii).", "doubts": ["Some of these results are doubtful; see the notes after them."], "energies_eV": {"barrier for hopping, in the easiest direction": {"PBEsol": 0.161, "r²SCAN+rVV10": 0.23, "RPBE": 0.15}, "adsorption energy": {"PBEsol": -1.844, "r²SCAN+rVV10": -2.028, "RPBE": -1.221}}, "agreement_between_methods": ["The barrier for hopping spans 0.080 eV among these 3 methods, or 44% of their mean size.", "The adsorption energy spans 0.807 eV among these 3 methods, or 48% of their mean size.", "They agree on the sign of each energy that more than one of them gives."], "rates_per_second": {"about": "At 25, 100, 250 and 400 °C, for crossing one copy of that saddle from the site that its barrier counts from, by transition-state theory with no tunnelling or recrossing. Every method takes PBEsol's prefactors, which treat the adatom alone, on a held slab, as a quantum harmonic oscillator. The prefactors haven't been checked against measurements, and an error of 0.1 eV in a barrier changes a rate 49-fold at 25 °C and 5.6-fold at 400 °C.", "hopping, in the easiest direction": {"prefactor": "2.2e12, 2.2e12, 2.2e12, 2.2e12 (from vibrations of 2.4, 2.4 and 4.2 THz at the site, and 2.5 and 4.3 THz across the saddle)", "note": "The barrier is under 3 kT from 400 °C in PBEsol and RPBE. The motion is then no longer by separate hops, and the rate is only a scale.", "PBEsol": "4.2e9, 1.5e10, 6.2e10, 1.4e11", "r²SCAN+rVV10": "2.9e8, 1.7e9, 1.3e10, 4.2e10", "RPBE": "6.4e9, 2.1e10, 7.9e10, 1.7e11", "fastest_over_slowest": "23, 12, 5.9, 4"}}, "routes_in_PBEsol": {"barrier for hopping, in the easiest direction": "Routes of this height span the whole plane. On the corrected potential one of them has 2 moves, of 1.8 and 1.8 Å, and advances by (3.2, 0.0) Å."}, "sites_and_saddles_in_PBEsol": {"lowest site": {"place": "an hcp hollow (above an atom of the second layer)", "nearest_neighbours_A": "3 Hf at 2.77", "height_over_the_clean_slab's_outermost_atom_A": 2.03, "most_displaced_atom_of_the_slab": "Hf, by 0.05 Å", "adatom's_Hirshfeld_moment_muB": 0.0, "change_in_the_work_function_eV": -0.09, "atoms_around_the_adatom_A": "Zn 0.00 0.00 0.00; Hf 1.61 -0.93 -2.05; Hf 0.00 1.86 -2.05; Hf -1.62 -0.93 -2.05; Hf 3.16 1.83 -1.99; Hf 0.00 -3.65 -1.99; Hf -3.16 1.83 -1.99"}, "saddle of the hop": {"energy_over_the_lowest_site_eV": 0.161, "place": "0.3 Å from a bridge", "nearest_neighbours_A": "2 Hf at 2.71, 1 Hf at 3.14", "height_over_the_clean_slab's_outermost_atom_A": 2.09, "most_displaced_atom_of_the_slab": "Hf, by 0.08 Å", "adatom's_Hirshfeld_moment_muB": 0.0, "change_in_the_work_function_eV": -0.11, "adatom's_rough_share_of_the_motion_along_the_path": 0.96, "atoms_around_the_adatom_A": "Zn 0.00 0.00 0.00; Hf -1.61 0.32 -2.16; Hf 1.62 0.32 -2.16; Hf 0.00 -2.39 -2.04; Hf 0.00 2.99 -2.03; Hf -3.15 -2.43 -2.07; Hf 3.16 -2.43 -2.07"}, "other site 1": {"energy_over_the_lowest_site_eV": 0.137, "place": "an fcc hollow (above no atom of the second layer)", "nearest_neighbours_A": "1 Hf at 2.79, 2 Hf at 2.80", "height_over_the_clean_slab's_outermost_atom_A": 2.08, "most_displaced_atom_of_the_slab": "Hf, by 0.05 Å", "adatom's_Hirshfeld_moment_muB": 0.0, "change_in_the_work_function_eV": -0.1, "atoms_around_the_adatom_A": "Zn 0.00 0.00 0.00; Hf -1.60 0.92 -2.10; Hf 0.00 -1.84 -2.10; Hf 1.60 0.92 -2.10; Hf -3.15 -1.82 -2.04; Hf 0.00 3.63 -2.04; Hf 3.15 -1.82 -2.04"}}, "clean_surface": {"work_function_eV": {"PBEsol": 4.44, "r²SCAN+rVV10": 4.34, "RPBE": 4.19}, "top_layer's_d_band_centre_from_the_Fermi_level_eV": {"PBEsol": {"Hf": 1.63}}, "largest_Hirshfeld_moment_of_an_atom_muB": {"PBEsol": 0.0, "r²SCAN+rVV10": 0.88, "RPBE": 0.59}}, "free_atom": {"moment_muB": {"PBEsol": 0.0, "r²SCAN+rVV10": 0.0, "RPBE": 0.0}}, "notes_on_the_results": {"doubts": ["The clean slab is magnetic in r²SCAN+rVV10 (up to 0.88 μB on an atom) and RPBE (up to 0.59 μB on an atom), but not in PBEsol. That magnetism may be an error of the functional, which its values then carry."]}, "run_times": ["r²SCAN+rVV10 relaxation of a bulk metal in the DFT code (2 atoms): 16 s on 8 vCPUs (AMD EPYC).", "r²SCAN+rVV10 relaxation of a clean slab (64 atoms): 4,021 s on 16 vCPUs (AMD EPYC).", "PBEsol relaxation of a bulk metal in the DFT code (2 atoms): 10 s on 8 vCPUs (AMD EPYC).", "PBEsol relaxation of a clean slab, 2 runs (64 atoms): 178 to 655 s each on 16 vCPUs (AMD EPYC).", "search for sites and paths on the learned potential PET-MAD-S v1.6.0 (65 atoms): 106 s on 8 vCPUs (Intel Xeon).", "PBEsol single points that steer the search in the DFT code, 2 runs (65 atoms): 11 to 20 s each on one H100.", "search for sites and paths on the learned potential PET-MAD-S v1.6.0, corrected to the DFT points so far, 2 runs (65 atoms): 104 to 174 s each on 8 vCPUs (Intel Xeon).", "PBEsol points that settle a minimum, and its search for lower states, in the DFT code, 2 runs (65 atoms): 46 to 48 s each on one H100.", "PBEsol points that settle a saddle, and its search for lower states, in the DFT code (65 atoms): 50 s on one H100.", "PBEsol single point of a clean slab, with the search for lower states, in the DFT code (64 atoms): 679 s on 16 vCPUs (AMD EPYC).", "PBEsol states of a free atom in the DFT code (1 atoms): 11 s on 8 vCPUs (AMD EPYC).", "PBEsol single points for the adatom's vibrations in the DFT code, 2 runs (65 atoms): 25 to 28 s each on one H100.", "r²SCAN+rVV10 single point of a clean slab, with the search for lower states, in the DFT code (64 atoms): 1,339 s on 16 vCPUs (AMD EPYC).", "r²SCAN+rVV10 states of a free atom in the DFT code (1 atoms): 23 s on 8 vCPUs (AMD EPYC).", "r²SCAN+rVV10 points that settle a minimum, and its search for lower states, in the DFT code, 2 runs (65 atoms): 74 to 78 s each on one H100.", "r²SCAN+rVV10 points that settle a saddle, and its search for lower states, in the DFT code (65 atoms): 95 s on one H100.", "RPBE relaxation of a bulk metal in the DFT code (2 atoms): 22 s on 8 vCPUs (AMD EPYC).", "RPBE relaxation of a clean slab, 2 runs (64 atoms): 407 to 859 s each on 16 vCPUs (AMD EPYC).", "RPBE single point of a clean slab, with the search for lower states, in the DFT code (64 atoms): 857 s on 16 vCPUs (AMD EPYC).", "RPBE states of a free atom in the DFT code (1 atoms): 7 s on 8 vCPUs (AMD EPYC).", "RPBE points that settle a minimum, and its search for lower states, in the DFT code, 2 runs (65 atoms): 56 to 60 s each on one H100.", "RPBE points that settle a saddle, and its search for lower states, in the DFT code (65 atoms): 67 s on one H100."]}